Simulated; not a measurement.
{"formula": "Cs2NaSbBr6", "space_group": "Fm-3m", "property": "Mössbauer parameters", "of": {"nucleus": "121Sb"}, "method": {"name": "r²SCAN+rVV10", "program": "dft", "known_error": "In our tests its isomer shifts missed 16 measured ones by 0.5 mm/s on average, and its quadrupole couplings missed 83 measured ones of various elements, three of them Sb's, by 10% in the median."}, "notes": ["The parameters are for atoms at rest. Velocities are for the γ ray of 37.13 keV.", "The isomer shift is against InSb, from the density at the nucleus by a straight line that is fitted to the measured shifts of 16 sites. In our tests that line put InSb itself at +0.47 mm/s, and not at zero. How well it ranks similar crystals hasn't been tested.", "The values leave out spin–orbit coupling.", "The remaining notes are on the crystal's structure and ground state.", "The gap of a halide in r²SCAN+rVV10 is typically 25 to 35% too narrow, by our tests."], "values": {"sites": {"Sb": {"isomer_shift_mm_per_s": -9.98, "quadrupole_coupling_mm_per_s": 0}}}, "structure": {"cell": {"a": 11.242}, "sites": [["Cs", "8c", 0.25, 0.25, 0.25], ["Na", "4a", 0, 0, 0], ["Sb", "4b", 0.5, 0.5, 0.5], ["Br", "24e", 0.2526, 0, 0]], "relaxed_in": "r²SCAN+rVV10", "starting_structure": "a calculated one from the Materials Project"}, "ground_state": {"method": "r²SCAN+rVV10", "program": "dft", "energy_above_hull_meV_per_atom": 15, "magnetic_order": "none"}, "notes_on_the_results": {"notes": ["By Löwdin's projections, Sb's valence shell holds 1.97 s and 2.07 p electrons. These counts move charge from anions to cations, so they compare only between sites with like neighbours, and to about 0.03 electron. In a few test crystals an s electron was worth about −19 mm/s of shift, and a p electron +1."]}, "run_times": {"this_property": ["r²SCAN+rVV10 single point with electric field gradients (10 atoms, 5×5×5 k-mesh): 8 s on 4 vCPUs (AMD EPYC).", "r²SCAN+rVV10 single point (10 atoms, 5×5×5 k-mesh): 10 s on 4 vCPUs (AMD EPYC).", "Together these used 72 vCPU-seconds."]}}